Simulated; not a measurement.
{"material": "Au(001) on CoSi₂(111) (fluorite structure)", "family": "metal films on silicides and a germanide", "design": {"metal": "Au(001)", "substrate": "CoSi2(111)"}, "interface": "Au(001) on CoSi₂(111) (fluorite structure)", "metal_structure": "fcc", "model": "A clean film on a clean face, at 0 K. It is strained to a common cell with at least six of its atoms to a layer, and never to a smaller one or a multiple of that, even where the two lattices match, so it usually meets the face at many different sites. The work of adhesion is the work to part them, or twice the metal's surface energy if that is less. The contact angle follows from it by the Young–Dupré equation.", "method": "r²SCAN+rVV10 with PAW at 450 eV, in the DFT code. The learned potential PET-MAD searched for the face's reconstruction and the film's placing, and DFT relaxed the lowest that it found, with the ceramic's lower half held and the film's outer layers rigid. There is no dipole correction. Each material's crystal and surface energy, and an insulator's band edges, were calculated once beforehand, and aren't among this design's timed runs.", "check_against_measurements": {"summary": "No measurement of wetting was found for these crystals, so the values are unchecked. On insulating oxides and halides, the same method's changes were 0.73 J/m² off, against 0.84 for predicting none.", "properties": {}}, "work_of_adhesion_J_per_m2": 2.73, "work_to_part_J_per_m2": 2.73, "work_to_part_before_sides_relax_J_per_m2": 2.87, "work_to_part_by_PET_MAD_J_per_m2": 1.88, "given_back_as_sides_relax_J_per_m2": {"film": 0.08, "ceramic": 0.06}, "contact_angle_degrees": 16, "metal_surface_energy_J_per_m2": 1.39, "ceramic_surface_energy_mean_of_both_faces_J_per_m2": 1.98, "first_layer_above_highest_ceramic_atom_angstrom": 1.91, "first_layer_to_nearest_ceramic_atom": {"Au–Si": {"least_angstrom": 2.35, "mean_angstrom": 2.48, "film_atoms": 12, "film_atoms_near_the_least": 12, "near_means_within_angstrom": 0.35}, "Au–Co": {"least_angstrom": 2.66, "mean_angstrom": 2.9, "film_atoms": 12, "film_atoms_near_the_least": 9, "near_means_within_angstrom": 0.35}}, "in_the_top_angstrom_of_a_cell_of_the_bare_face": "1 Si and 1 Co", "area_angstrom2": 97.6, "film_principal_strains": [0.0305, -0.0612], "angle_as_laid_between_film_shortest_in_plane_bond_and_face_shortest_repeat_degrees": 5.2, "k_mesh": [4, 2, 1], "crystals": ["CoSi₂ is indexed in Fm-3m, with a = 5.308 Å, as DFT relaxed it. It started from the Crystallography Open Database's entry 1008148, which PET-MAD relaxed first."], "structure_relaxed_by_PET_MAD": {"cell_angstrom": [[5.63, 3.25, 0.0], [-7.506, 13.001, 0.0], [0.0, 0.0, 26.901]], "elements": ["Si", "Si", "Si", "Si", "Si", "Si", "Si", "Si", "Co", "Co", "Co", "Co", "Co", "Co", "Co", "Co", "Si", "Si", "Si", "Si", "Si", "Si", "Si", "Si", "Si", "Si", "Si", "Si", "Si", "Si", "Si", "Si", "Co", "Co", "Co", "Co", "Co", "Co", "Co", "Co", "Si", "Si", "Si", "Si", "Si", "Si", "Si", "Si", "Si", "Si", "Si", "Si", "Si", "Si", "Si", "Si", "Co", "Co", "Co", "Co", "Co", "Co", "Co", "Co", "Si", "Si", "Si", "Si", "Si", "Si", "Si", "Si", "Au", "Au", "Au", "Au", "Au", "Au", "Au", "Au", "Au", "Au", "Au", "Au", "Au", "Au", "Au", "Au", "Au", "Au", "Au", "Au", "Au", "Au", "Au", "Au", "Au", "Au", "Au", "Au", "Au", "Au", "Au", "Au", "Au", "Au", "Au", "Au", "Au", "Au", "Au", "Au", "Au", "Au", "Au", "Au", "Au", "Au", "Au", "Au"], "positions_angstrom": [[-1.872, 11.924, 5.5], [-5.625, 11.924, 5.5], [0.005, 8.673, 5.5], [-3.748, 8.673, 5.5], [1.881, 5.423, 5.5], [-1.872, 5.423, 5.5], [3.758, 2.173, 5.5], [0.005, 2.173, 5.5], [-3.746, 10.841, 6.154], [-1.869, 14.092, 6.154], [-1.869, 7.591, 6.154], [0.007, 10.841, 6.154], [0.007, 4.341, 6.154], [1.884, 7.591, 6.154], [1.884, 1.09, 6.154], [3.76, 4.341, 6.154], [-5.622, 9.758, 6.939], [-3.745, 13.008, 6.939], [-3.745, 6.508, 6.939], [-1.869, 9.758, 6.939], [-1.869, 3.257, 6.939], [0.008, 6.508, 6.939], [0.008, 0.007, 6.939], [1.884, 3.257, 6.939], [-3.753, 10.834, 8.44], [-1.876, 14.085, 8.44], [-1.876, 7.584, 8.44], [0.0, 10.834, 8.44], [0.0, 4.334, 8.44], [1.877, 7.584, 8.44], [1.877, 1.084, 8.44], [3.753, 4.334, 8.44], [-5.63, 9.751, 9.237], [-3.753, 13.001, 9.237], [-3.753, 6.501, 9.237], [-1.877, 9.751, 9.237], [-1.877, 3.25, 9.237], [-0.0, 6.501, 9.237], [0.0, 0.0, 9.237], [1.877, 3.25, 9.237], [-1.887, 11.913, 10.013], [-5.636, 11.92, 10.017], [0.005, 8.673, 10.048], [-3.755, 8.663, 10.03], [1.893, 5.417, 10.038], [-1.868, 5.418, 9.992], [3.752, 2.171, 9.982], [0.006, 2.169, 10.002], [-0.03, 12.99, 11.512], [-3.792, 12.996, 11.502], [1.888, 9.747, 11.531], [-1.883, 9.724, 11.537], [3.781, 6.486, 11.497], [0.066, 6.511, 11.54], [-1.882, 16.262, 11.506], [1.882, 3.272, 11.498], [-1.918, 11.905, 12.311], [-5.65, 11.904, 12.344], [-0.0, 8.681, 12.413], [-3.771, 8.636, 12.355], [1.958, 5.4, 12.396], [-1.83, 5.417, 12.25], [-3.779, 15.173, 12.233], [0.012, 2.176, 12.282], [-3.797, 10.798, 12.907], [-1.949, 14.091, 12.833], [-1.85, 7.548, 12.925], [-0.026, 10.877, 12.944], [0.024, 4.328, 12.907], [1.937, 7.605, 12.901], [-5.632, 14.123, 12.902], [3.826, 4.287, 13.018], [-0.476, 20.369, 14.98], [-2.039, 17.936, 14.918], [1.819, 18.756, 14.884], [-2.876, 21.763, 14.869], [1.185, 22.58, 14.847], [-2.756, 26.203, 15.025], [-4.648, 23.784, 15.142], [-0.908, 24.314, 15.062], [-4.835, 27.951, 14.978], [-6.641, 25.538, 14.832], [-7.262, 29.293, 15.029], [-3.295, 30.307, 15.145], [1.633, 20.803, 17.125], [-0.071, 18.422, 17.142], [-1.761, 16.023, 17.23], [-0.592, 22.396, 17.213], [-2.328, 19.974, 17.157], [-0.942, 26.591, 17.226], [-2.728, 24.067, 17.228], [-4.513, 21.591, 17.181], [-3.086, 28.239, 17.2], [-4.815, 25.824, 17.188], [-5.348, 29.839, 17.205], [-7.01, 27.4, 17.202], [-0.28, 20.463, 19.351], [-2.0, 18.025, 19.351], [1.91, 18.837, 19.351], [-2.469, 22.088, 19.351], [1.44, 22.9, 19.351], [-2.938, 26.151, 19.351], [-4.658, 23.713, 19.351], [-0.749, 24.526, 19.351], [-5.128, 27.776, 19.351], [-6.848, 25.338, 19.351], [-7.317, 29.401, 19.351], [-3.407, 30.214, 19.351], [1.675, 20.869, 21.401], [-0.045, 18.431, 21.401], [-1.765, 15.993, 21.401], [-0.514, 22.494, 21.401], [-2.234, 20.056, 21.401], [-0.983, 26.557, 21.401], [-2.704, 24.119, 21.401], [-4.424, 21.682, 21.401], [-3.173, 28.182, 21.401], [-4.893, 25.744, 21.401], [-5.362, 29.807, 21.401], [-7.082, 27.37, 21.401]]}, "structure_relaxed_by_DFT": {"cell_angstrom": [[5.63, 3.25, 0.0], [-7.506, 13.001, 0.0], [0.0, 0.0, 26.901]], "elements": ["Si", "Si", "Si", "Si", "Si", "Si", "Si", "Si", "Co", "Co", "Co", "Co", "Co", "Co", "Co", "Co", "Si", "Si", "Si", "Si", "Si", "Si", "Si", "Si", "Si", "Si", "Si", "Si", "Si", "Si", "Si", "Si", "Co", "Co", "Co", "Co", "Co", "Co", "Co", "Co", "Si", "Si", "Si", "Si", "Si", "Si", "Si", "Si", "Si", "Si", "Si", "Si", "Si", "Si", "Si", "Si", "Co", "Co", "Co", "Co", "Co", "Co", "Co", "Co", "Si", "Si", "Si", "Si", "Si", "Si", "Si", "Si", "Au", "Au", "Au", "Au", "Au", "Au", "Au", "Au", "Au", "Au", "Au", "Au", "Au", "Au", "Au", "Au", "Au", "Au", "Au", "Au", "Au", "Au", "Au", "Au", "Au", "Au", "Au", "Au", "Au", "Au", "Au", "Au", "Au", "Au", "Au", "Au", "Au", "Au", "Au", "Au", "Au", "Au", "Au", "Au", "Au", "Au", "Au", "Au"], "positions_angstrom": [[-1.872, 11.924, 5.5], [-5.625, 11.924, 5.5], [0.005, 8.673, 5.5], [-3.748, 8.673, 5.5], [1.881, 5.423, 5.5], [-1.872, 5.423, 5.5], [3.758, 2.173, 5.5], [0.005, 2.173, 5.5], [-3.746, 10.841, 6.154], [-1.869, 14.092, 6.154], [-1.869, 7.591, 6.154], [0.007, 10.841, 6.154], [0.007, 4.341, 6.154], [1.884, 7.591, 6.154], [1.884, 1.09, 6.154], [3.76, 4.341, 6.154], [-5.622, 9.758, 6.939], [-3.745, 13.008, 6.939], [-3.745, 6.508, 6.939], [-1.869, 9.758, 6.939], [-1.869, 3.257, 6.939], [0.008, 6.508, 6.939], [0.008, 0.007, 6.939], [1.884, 3.257, 6.939], [-3.753, 10.834, 8.44], [-1.876, 14.085, 8.44], [-1.876, 7.584, 8.44], [0.0, 10.834, 8.44], [0.0, 4.334, 8.44], [1.877, 7.584, 8.44], [1.877, 1.084, 8.44], [3.753, 4.334, 8.44], [-5.63, 9.751, 9.237], [-3.753, 13.001, 9.237], [-3.753, 6.501, 9.237], [-1.877, 9.751, 9.237], [-1.877, 3.25, 9.237], [0.0, 6.501, 9.237], [0.0, 0.0, 9.237], [1.877, 3.25, 9.237], [-1.883, 11.914, 10.022], [-5.634, 11.919, 10.019], [0.001, 8.672, 10.051], [-3.754, 8.664, 10.04], [1.891, 5.416, 10.042], [-1.875, 5.418, 9.994], [3.754, 2.17, 9.987], [0.006, 2.17, 10.002], [-0.026, 12.994, 11.507], [-3.783, 13.007, 11.504], [1.886, 9.747, 11.518], [-1.886, 9.733, 11.522], [3.783, 6.486, 11.493], [0.06, 6.505, 11.522], [-1.879, 16.275, 11.496], [1.886, 3.272, 11.493], [-1.907, 11.905, 12.336], [-5.642, 11.923, 12.331], [0.002, 8.678, 12.396], [-3.766, 8.645, 12.368], [1.962, 5.406, 12.406], [-1.834, 5.415, 12.265], [-3.762, 15.192, 12.252], [0.023, 2.183, 12.286], [-3.799, 10.805, 12.903], [-1.921, 14.103, 12.817], [-1.842, 7.555, 12.913], [-0.007, 10.859, 12.948], [0.031, 4.34, 12.899], [1.927, 7.604, 12.895], [-5.62, 14.128, 12.905], [3.826, 4.31, 13.047], [-0.473, 20.41, 14.953], [-2.03, 17.97, 14.901], [1.792, 18.76, 14.889], [-2.858, 21.813, 14.86], [1.215, 22.642, 14.852], [-2.826, 26.19, 14.988], [-4.701, 23.778, 15.086], [-0.936, 24.327, 15.039], [-4.914, 27.919, 15.003], [-6.716, 25.518, 14.833], [-7.309, 29.273, 15.012], [-3.369, 30.279, 15.125], [1.631, 20.808, 17.061], [-0.084, 18.436, 17.068], [-1.769, 16.03, 17.14], [-0.586, 22.408, 17.128], [-2.337, 19.981, 17.08], [-0.977, 26.569, 17.138], [-2.74, 24.071, 17.143], [-4.511, 21.61, 17.103], [-3.119, 28.222, 17.131], [-4.855, 25.79, 17.116], [-5.372, 29.846, 17.136], [-7.036, 27.389, 17.123], [-0.285, 20.461, 19.21], [-2.006, 18.024, 19.21], [1.904, 18.836, 19.21], [-2.475, 22.086, 19.21], [1.435, 22.899, 19.21], [-2.944, 26.149, 19.21], [-4.664, 23.712, 19.21], [-0.754, 24.524, 19.21], [-5.133, 27.774, 19.21], [-6.853, 25.337, 19.21], [-7.322, 29.4, 19.21], [-3.413, 30.212, 19.21], [1.67, 20.868, 21.261], [-0.051, 18.43, 21.261], [-1.771, 15.992, 21.261], [-0.52, 22.493, 21.261], [-2.24, 20.055, 21.261], [-0.989, 26.556, 21.261], [-2.709, 24.118, 21.261], [-4.429, 21.68, 21.261], [-3.178, 28.181, 21.261], [-4.898, 25.743, 21.261], [-5.368, 29.806, 21.261], [-7.088, 27.368, 21.261]]}, "run_times": ["search of a film's placings with PET-MAD (120 atoms): 114 s on 16 vCPUs (AMD EPYC).", "r²SCAN+rVV10 relaxation of a slab, 5 runs (48 to 120 atoms): 43 to 315 s each on 16 vCPUs (AMD EPYC)."]}